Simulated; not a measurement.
{"formula": "C24H22ClNO3", "space_group": "P1", "property": "Bader charges", "method": {"name": "r²SCAN+rVV10, with Bader's analysis of the density", "program": "our DFT code", "known_error": "In our tests on over 100 crystals, our DFT code's and VASP's mean charges of an element differed by 0.01 e in the median, and by about 0.3 e at most, in perchlorates, where our DFT code's match a calculation with all the electrons."}, "notes": ["Sites are numbered by element in the order of the structure's list, and are given only where an element's atoms differ by 0.05 e or more.", "A Bader charge is not an oxidation state: in a salt it's usually smaller, and in an alloy it also counts how the atoms share the space.", "Our own script averages the atoms' charges, and gives any maximum of the density on a bond between two like atoms of a non-metal or metalloid to those atoms.", "The remaining notes are on the crystal's structure and ground state.", "In a crystal of molecules, the gap in r²SCAN+rVV10 was typically 35 to 45% narrower than by G₀W₀ in our tests."], "structure": {"cell": {"a": 6.294, "b": 8.864, "c": 9.443, "alpha": 107.01, "beta": 104.85, "gamma": 96.55}, "sites": [["C", "1a", 0, 0, 0], ["C", "1a", 0.0115, 0.194, 0.4816], ["C", "1a", 0.0375, 0.4897, 0.3783], ["C", "1a", 0.0594, 0.3498, 0.2548], ["C", "1a", 0.0794, 0.9137, 0.1217], ["C", "1a", 0.1871, 0.7824, 0.519], ["C", "1a", 0.1908, 0.1002, 0.9834], ["C", "1a", 0.2314, 0.6274, 0.4708], ["C", "1a", 0.2246, 0.3678, 0.1886], ["C", "1a", 0.24, 0.7256, 0.938], ["C", "1a", 0.2541, 0.816, 0.0901], ["C", "1a", 0.2825, 0.2569, 0.0655], ["C", "1a", 0.3608, 0.9149, 0.6038], ["C", "1a", 0.391, 0.6276, 0.907], ["C", "1a", 0.4239, 0.8046, 0.2121], ["C", "1a", 0.4527, 0.6065, 0.515], ["C", "1a", 0.5811, 0.8932, 0.6439], ["C", "1a", 0.5593, 0.6204, 0.0314], ["C", "1a", 0.5768, 0.7068, 0.1837], ["C", "1a", 0.6261, 0.7391, 0.6014], ["C", "1a", 0.8192, 0.0909, 0.0411], ["C", "1a", 0.8344, 0.3078, 0.6675], ["C", "1a", 0.885, 0.2007, 0.21], ["C", "1a", 0.9607, 0.0948, 0.3131], ["H", "1a", 0.0154, 0.7983, 0.4849], ["H", "1a", 0.1082, 0.7296, 0.8402], ["H", "1a", 0.2857, 0.105, 0.3096], ["H", "1a", 0.268, 0.0397, 0.8979], ["H", "1a", 0.3314, 0.4866, 0.2325], ["H", "1a", 0.3259, 0.0353, 0.6342], ["H", "1a", 0.3768, 0.557, 0.7888], ["H", "1a", 0.4239, 0.3094, 0.0374], ["H", "1a", 0.4352, 0.8708, 0.3309], ["H", "1a", 0.49, 0.4873, 0.4823], ["H", "1a", 0.7176, 0.9969, 0.7069], ["H", "1a", 0.7055, 0.6952, 0.2788], ["H", "1a", 0.6684, 0.0016, 0.0194], ["H", "1a", 0.6651, 0.2906, 0.6762], ["H", "1a", 0.7965, 0.72, 0.6311], ["H", "1a", 0.7357, 0.2399, 0.2347], ["H", "1a", 0.7735, 0.1611, 0.9641], ["H", "1a", 0.8151, -0.0014, 0.2836], ["H", "1a", 0.8885, 0.4303, 0.6704], ["H", "1a", 0.9532, 0.2839, 0.7612], ["H", "1a", 0.9194, 0.9031, 0.889], ["H", "1a", 0.9285, 0.8278, 0.1067], ["O", "1a", 0.195, 0.2681, 0.5691], ["O", "1a", 0.8205, 0.1954, 0.5189], ["O", "1a", 0.8577, 0.4948, 0.4072], ["N", "1a", 0.1436, 0.0208, 0.2813], ["Cl", "1a", 0.756, 0.5026, 0.9972]], "relaxed_in": "r²SCAN+rVV10", "starting_structure": "a measured one from the Crystallography Open Database"}, "values": {"mean_charges_e": {"C": 0.14, "H": 0.07, "O": -1.19, "N": -1.1, "Cl": -0.26}, "charges_of_unlike_sites_e": {"C1": 0.03, "C2": 1.64, "C3": 0.98, "C4": -0.05, "C5": 0.4, "C6": -0.03, "C7": -0.07, "C8": -0.04, "C9": -0.06, "C10": -0.03, "C11": -0.02, "C12": -0.05, "C13": -0.03, "C14": 0.01, "C15": -0.04, "C16": -0.03, "C17": -0.05, "C18": 0.01, "C19": -0.01, "C20": -0.04, "C21": 0.01, "C22": 0.42, "C23": 0.02, "C24": 0.4, "H1": 0.05, "H2": 0.04, "H3": 0.39, "H4": 0.05, "H5": 0.07, "H6": 0.07, "H7": 0.1, "H8": 0.05, "H9": 0.1, "H10": 0.09, "H11": 0.04, "H12": 0.08, "H13": 0.02, "H14": 0.07, "H15": 0.05, "H16": 0.07, "H17": 0.01, "H18": 0.06, "H19": 0.06, "H20": 0.05, "H21": 0.01, "H22": 0.04, "O1": -1.24, "O2": -1.15, "O3": -1.19}, "mean_basin_volumes_Å3": {"C": 9.7, "H": 6.4, "O": 17.1, "N": 12.4, "Cl": 29.7}}, "ground_state": {"method": "r²SCAN+rVV10", "program": "our DFT code", "energy_above_hull_meV_per_atom": 228, "magnetic_order": "none"}, "notes_on_the_results": {"notes": ["The basins leave out 2% of the cell, where the density is under 0.001 electrons per bohr³.", "The remaining notes are on the crystal's structure and ground state.", "Its volume ends 7% smaller than in the measured structure from which it began. The calculation leaves out thermal and zero-point expansion."]}, "run_times": {"this_property": ["Our DFT code, r²SCAN+rVV10 single point with Bader charges (51 atoms, 96 k-points): 43 s on 16 vCPUs (AMD EPYC)."]}}